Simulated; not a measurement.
{"material": "amorphous Ge₂₇Ga₁₄Si₁₃Te₄₆", "nominal_atomic_percent": {"Ga": 14.0, "Ge": 27.0, "Si": 13.0, "Te": 46.0}, "how_its_cells_were_made": "A learned potential (a NEP) cooled 6 melts of about 100 atoms (starting temperature 1200 K) at 0.7 K/ps, under 0.3 GPa, and another, PET-MAD, annealed them. VASP, in r²SCAN+rVV10 without spin, then relaxed each glass's atoms and volume at 0 K. The melts were cooled under a load, which was chosen to bring six trial glasses near their measured densities. So fast a quench leaves more disorder than a real glass has, and the composition may really crystallise or unmix.", "cells": 6, "density": {"method": "The volume that VASP's r²SCAN+rVV10 gave after the learned potential's quench.", "known_error": "It was about 4% under the measured density in 32 chalcogenide glasses and films.", "g_per_cm3": 5.04}, "thermal_conductivity": {"method": "Calculated by the harmonic theory of Allen and Feldman, in r²SCAN+rVV10 without spin, by our plane-wave PAW DFT code. That relaxed each cell's atoms again at its volume, to 0.003 eV/Å, and found its force constants by perturbation theory, at 420 eV and Γ. They were interpolated to 4×4×4 wavevectors, with the long-ranged forces of the Born charges. Those forces are left out in cells 1, 2, 3 and 4, where the filled and empty levels at that k-point, which may be a defect's, lie within 0.5 eV, and the levels there are smeared by 0.05 eV. A mode's diffusivity sums its couplings to the others by the heat flux, and we gave that sum's delta function a Gaussian's standard deviation of 0.39 to 0.41 meV, which is four spacings of the lower half of the modes. The modes have Bose–Einstein statistics, and the structure is frozen at every temperature. Anharmonicity, the long free paths of sound waves, any electrons' heat and a film's interfaces are left out.", "known_error": "It usually reads low, and it failed its check on changes. For about 35 chalcogenide glasses and films at room temperature, it gave a median of about 0.75 of the measured value, and 0.6 to 1.15 for eight in ten. Most bulk selenides read about 0.7, as did Ge₂Sb₂Te₅, the best-measured film, while one laboratory's films and two Te-rich glasses mostly read high. It followed the changes among bulk Ge–Ga–Se glasses, but among like tellurides it did worse than assuming none. Other temperatures are unchecked, and many such glasses soften or crystallise below 600 K.", "numerical_tests": "In tests on about ten chalcogenide cells, another k-point moved the value at 300 K by up to 4%, and the recommended 500 eV by about 1% at most. Leaving out the Born charges' forces lowered it by 2 to 6%. VASP's force constants, with our own sum, gave 7% more in one cell. Twice the atoms moved GeSe₂'s by −1 ± 3%.", "at_300_k_w_per_m_k": 0.157, "its_standard_error_over_the_cells": 0.003, "by_cell_at_300_k_w_per_m_k": {"1": 0.149, "2": 0.16, "3": 0.168, "4": 0.154, "5": 0.155, "6": 0.155}, "thermal_diffusivity_at_300_k_mm2_per_s": 0.121, "by_temperature_w_per_m_k": {"100 K": 0.143, "150 K": 0.151, "200 K": 0.154, "250 K": 0.156, "300 K": 0.157, "400 K": 0.158, "500 K": 0.158, "600 K": 0.158}}, "minimum_thermal_conductivity": {"method": "Cahill and Pohl's formula, for comparison, with the speeds of sound from Voigt's averages of VASP's r²SCAN+rVV10 elastic constants. For those a learned potential proposed how the ions follow a strain.", "known_error": "It reads high. For about 35 chalcogenides, the value at 300 K was a median 1.3 times the measured one, and 1.1 to 2.1 for eight in ten. Such cells' Young's moduli average about 14% under the measured ones, so the speeds are probably a little low.", "longitudinal_and_transverse_speeds_km_per_s": [2.89, 1.66], "at_300_k_w_per_m_k": 0.35, "at_high_temperature_w_per_m_k": 0.36}, "thermodynamics": {"method": "Our harmonic sums over the same r²SCAN+rVV10 modes of our DFT code, at constant volume.", "known_error": "They weren't checked against measurements. They leave out anharmonicity, expansion, the glass transition and the configurational entropy.", "heat_capacity_j_per_g_k": {"100 K": 0.188, "150 K": 0.223, "200 K": 0.241, "250 K": 0.251, "300 K": 0.257, "400 K": 0.263, "500 K": 0.266, "600 K": 0.268}, "vibrational_entropy_at_300_k_j_per_k_and_mole_of_atoms": 40.4, "zero_point_energy_mev_per_atom": 27.6}, "vibrations": {"method": "Our sums over the same harmonic r²SCAN+rVV10 modes and Allen–Feldman diffusivities of our DFT code, with the cells pooled. A participation ratio is 1 where all atoms share a mode's energy equally.", "known_error": "They weren't checked against measurements. In four cells of various glasses, VASP's wavenumbers agreed within about 5 cm⁻¹ (root mean square). So small a cell describes the lowest band poorly, and overstates a localised mode's participation ratio.", "columns": ["per cent of the modes", "their mean diffusivity in mm²/s", "per cent of the conductivity at 300 K", "their mean participation ratio at Γ", "per cent of the infrared intensity at Γ, by the Born charges of cells 5 and 6"], "by_wavenumber_per_cm": {"0 to 50": [13.6, 0.34, 40.3, 0.34, 3.4], "50 to 100": [30.5, 0.168, 44.3, 0.43, 11.0], "100 to 150": [13.6, 0.064, 7.4, 0.25, 13.4], "150 to 200": [15.5, 0.039, 5.0, 0.19, 27.6], "200 to 250": [11.6, 0.024, 2.2, 0.11, 21.4], "250 to 300": [4.2, 0.009, 0.3, 0.06, 3.9], "300 to 350": [4.4, 0.007, 0.2, 0.04, 11.1], "350 to 400": [4.7, 0.004, 0.1, 0.03, 6.2], "400 to 450": [1.0, 0.0, 0.0, 0.03, 1.3], "450 to 500": [0.7, 0.0, 0.0, 0.03, 0.8], "500 to 550": [0.1, 0.0, 0.0, 0.03, 0.0]}}, "run_times": ["r²SCAN+rVV10 relaxation, perturbation theory and Allen–Feldman sums in our DFT code, 4 runs (100 atoms): 2,859 to 3,476 s each on 16 vCPUs (AMD EPYC).", "r²SCAN+rVV10 relaxation, perturbation theory with a field and Allen–Feldman sums in our DFT code, 2 runs (100 atoms): 2,873 to 4,511 s each on 16 vCPUs (AMD EPYC)."]}